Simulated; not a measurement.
{"formula": "NaTl2V3F12", "space_group": "R-3m", "property": "band gap", "method": {"name": "HSE06, without phonons or spin–orbit coupling, but for the values that name the coupling", "program": "dft", "known_error": "In our tests on 44 magnetic insulators of 3d metals, HSE06 missed the measured gap, mostly an edge of absorption, by 0.7 eV on average, and was usually too wide."}, "notes": ["Excitations within a partly filled d shell can absorb light far below this gap.", "That is with the moments along c, and is only an estimate, since a magnet's band edges may be other states in the two methods.", "Coordinates of k are in the reciprocal axes of the conventional cell.", "The remaining notes are on the crystal's structure and ground state.", "r²SCAN+U can choose the wrong magnetic order, or give one to a crystal that really has none."], "caution": "The crystal's structure or ground state is in some doubt; see the notes after the results.", "structure": {"cell": {"a": 7.484, "c": 17.331}, "sites": [["Na", "3a", 0, 0, 0], ["Tl", "6c", 0, 0, 0.3694], ["V", "9d", 0.5, 0, 0.5], ["F", "18h", 0.1268, 0.8732, 0.1647], ["F", "18h", 0.1684, 0.8316, 0.9426]], "relaxed_in": "r²SCAN+U (U = 1 eV on V)", "starting_structure": "a calculated one from the Alexandria database"}, "values": {"band_gap_eV": 3.02, "gap_type": "direct", "valence_top_at": "zone-boundary point k = (0, 0, 1.5)", "conduction_bottom_at": "zone-boundary point k = (0, 0, 1.5)", "least_direct_gap_eV": 3.02, "band_gap_with_spin_orbit_eV": 3.02, "sizes_of_the_largest_moments_within_atomic_spheres_μB": {"V": 1.52}}, "ground_state": {"method": "r²SCAN+U", "program": "dft", "energy_above_hull_meV_per_atom": 15, "band_gap_eV": 1.21, "band_gap_with_spin_orbit_eV": 1.22, "magnetic_order": "ferromagnetic", "kind_of_order_is_decided_in_this_method": false}, "notes_on_the_results": {"notes": ["Both edges belong to the majority spin.", "Spin–orbit coupling doesn't change the gap in r²SCAN+U on this structure, and so is taken not to change HSE06's.", "The remaining notes are on the crystal's structure and ground state.", "The magnetic order is undecided, since the lowest states are too close to rank with confidence."]}, "run_times": {"this_property": ["HSE06 single point with band energies (18 atoms, 3×3×3 k-mesh, bands at 3 k-points, spin-polarised): 47 s on 16 vCPUs (Intel Xeon)."]}}